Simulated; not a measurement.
{"formula": "HfSi", "space_group": "Pnma", "property": "relaxed structure and ground state", "method": {"name": "r²SCAN+rVV10", "program": "dft", "spin_orbit_shift_from": {"band gap": "r²SCAN+rVV10+SOC", "formation energy": "r²SCAN+rVV10+SOC"}, "in_general": "The crystal is relaxed with density functional theory in a plane-wave PAW code, using r²SCAN+rVV10, with spin. That is r²SCAN, a meta-GGA functional, with the nonlocal rVV10 term for dispersion forces. DFT starts from a learned potential's guess (PET-MAD or PET-OMat) where that lies near the starting structure, and from the starting structure too where the guess goes far. A few collinear magnetic orders are tried wherever a moment survives, and the relaxation keeps the starting symmetry unless such an order lowers it. All this is at 0 K, for perfectly ordered crystals, without zero-point energy, spin–orbit coupling or a Hubbard U.", "caveats": ["In tests, the formation energies of hafnium's oxides and nitrides differed by up to 0.07 eV per atom between programs that used the same functional."]}, "structure": {"cell": {"a": 6.849, "b": 3.764, "c": 5.216}, "sites": [["Hf", "4c", 0.1754, 0.25, 0.1258], ["Si", "4c", 0.0431, 0.25, 0.6392]], "relaxed_in": "r²SCAN+rVV10", "starting_structure": "a measured one from the Crystallography Open Database", "before_relaxation": {"space_group": "Pnma", "cell": {"a": 6.889, "b": 3.772, "c": 5.223}, "sites": [["Hf", "4c", 0.178, 0.25, 0.124], ["Si", "4c", 0.04, 0.25, 0.63]]}}, "values": {"volume_Å3_per_atom": 16.81, "density_g_per_cm3": 10.21, "formation_energy_eV_per_atom": -0.882, "cohesive_energy_eV_per_atom": 6.63, "band_gap_eV": 0.0, "formation_energy_with_spin_orbit_eV_per_atom": -0.887, "band_gap_with_spin_orbit_eV": 0.0, "magnetic_order": "none"}, "measured": ["Measured at an unlisted temperature: a = 6.889 Å, b = 3.772 Å and c = 5.223 Å (Russian Metallurgy, page 128, 1969; COD 1538648). The relaxed volume is 0.9% smaller. In the measured cell, the relaxed fractional coordinates put every atom within 0.06 Å of its measured place."], "notes_on_the_results": {"notes": ["Relaxed HfSi: space group Pnma, 8 atoms in the primitive cell, 16.81 Å³ per atom, 10.21 g/cm³", "Neighbours: Hf has 7 Si at 2.69 to 2.87 Å and 10 Hf at 3.32 to 3.76 Å. Si has 2 Si at 2.45 Å (100° apart) and 7 Hf at 2.69 to 2.87 Å.", "Formation energy: −0.882 eV per atom, from hcp Hf (space group P6_3/mmc) and Si (space group Fd-3m).", "Magnetism: no moments. No lower state came from starting with parallel spins.", "Band gap (r²SCAN+rVV10): none, as the valence and conduction bands overlap, by at least 0.62 eV. The density of states at the Fermi level, averaged over about 0.1 eV, is 0.19 per eV per atom.", "Band gap in r²SCAN+rVV10, with spin–orbit coupling: none, as the valence and conduction bands overlap by at least 0.43 eV. Without it there is none, as they overlap by at least 0.62 eV. The two overlaps come from different k-points, so a change in them needn't all be the coupling's. The coupling lowers the density of states at the Fermi level by 0.02 per eV per atom, to 0.17.", "In r²SCAN+rVV10 the coupling lowers the formation energy by 0.005 eV per atom, to −0.887."]}, "run_times": {"this_calculation": ["r²SCAN+rVV10 single point, 5 runs (8 atoms): from 15 s (240 k-points, light settings) to 46 s (240 k-points, spin-polarised, light settings) on 4 vCPUs (Intel Xeon), summing to 2.1 min.", "r²SCAN+rVV10 relaxation, 2 runs (8 atoms): 7 s (630 k-points, 4 steps) and 13 s (280 k-points, 6 steps) on 16 vCPUs.", "r²SCAN+rVV10 single point with band energies, 2 runs (8 atoms, 336 k-points): 7 s (bands at 290 k-points) and 11 s (bands at 881 k-points) on 16 vCPUs (AMD EPYC).", "r²SCAN+rVV10 single point with band energies, 2 runs (8 atoms, 336 k-points): 18 s (bands at 51 k-points) and 20 s (bands at 20 k-points) on 4 vCPUs (Intel Xeon).", "r²SCAN+rVV10 single point with density of states (8 atoms, 192 k-points, 1,536-point k-mesh for the density of states): 6 s on 16 vCPUs (AMD EPYC).", "r²SCAN+rVV10+SOC single point with density of states (8 atoms, 192 k-points, 1,536-point k-mesh for the density of states): 79 s on 16 vCPUs (AMD EPYC).", "r²SCAN+rVV10+SOC single point with band energies (8 atoms, 192 k-points, bands at 16 k-points): 13 s on 16 vCPUs (AMD EPYC).", "Together these used 47 vCPU-minutes."]}}